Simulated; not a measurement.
{"material": "amorphous Al₀.₇Ge₀.₃O₁.₆₅ on 4H-SiC", "family": "amorphous insulators on GaN and silicon carbide", "design": {"channel": "4H-SiC", "host": "Al", "guest": "Ge", "share": 0.3, "nitrogen": 0}, "what": "one cell of amorphous Al₀.₇Ge₀.₃O₁.₆₅", "formula": "Al32Ge14O76", "method": "Quenched from the melt with the learned potential PET-MAD, which also gave the vibrations, and relaxed with its cell in r²SCAN (our DFT code). The gap with vibrations is from one snapshot, so its difference from the gap at rest is noisy. A gap is at Γ. It passes over one filled level for every 20 anions, and up to as many empty ones that are spread over fewer than ten atoms. Our DFT code is version 0.2.0, and VASP is version 6.6.1, in our patched build r10. PET-MAD gives forces in two ways, as the gradient of its energy and by a quicker direct prediction, which needn't agree with it. This cell was quenched with the gradient, and the glasses in the method's own check against measurements with the direct forces. The optical permittivity is from r²SCAN in VASP.", "check_against_measurements": {"summary": "Barriers for holes were compared with 18 photoemission values from three groups, mostly of simple oxides on GaN. A change of insulator within one group's values was 0.63 eV off, against 1.03 eV for predicting no change, but among the metal oxides alone it was hardly better than predicting no change. Barriers for electrons failed the same check (1.6 eV off, no better than no change), and oxynitrides, the interface's own dipole and the other properties are unchecked.", "properties": {"barrier for holes": {"bar": "missed, with an error in a change of 0.63 eV, where 0.5 was allowed and predicting no change gives 1.03", "least_change_taken_as_resolved": "0.65 eV"}}, "failed": {"barrier for electrons": "an error in a change of 1.63 eV, against a bar of 0.50 and 1.60 for predicting no change"}}, "known_limit": "Against 12 measured cases on GaN and SiC, ten of this method's conduction edges were within about 0.8 eV, as often high as low. MgO's was about 3 eV too low, and that of an oxide of Al and Ti 1.5 eV too high. So a change in the barrier for electrons between insulators was no better than predicting none.", "caveats": ["By our own rule, a cell is partly crystallised if its cations' strongest Bragg peak is over half a perfect crystal's. Glassy ones have 0.15 to 0.4 of it, and some lie between.", "The hybrid's gaps of these glasses can miss those of real films by about 2 eV either way. Silica's is 9.9 eV against a measured 8.9 (Afanas'ev and Stesmans, 2000), and MgO's barriers on GaN are 2.3 eV for holes and 0.1 for electrons, against a measured 1.2 and 2.8 (Supardan and colleagues, 2019)."], "quench_ps": 14.7, "partly_crystallised": false, "density_g_cm3": 3.426, "optical_permittivity_zz": 2.752, "gap_ev": {"r2scan": 3.95, "hse06": 5.118, "dielectric_dependent_pbe0": 7.056, "dielectric_dependent_pbe0_with_vibrations": 6.639}, "cations": {"Al": {"anions_around": 4.531, "median_bond_angstrom": 1.805}, "Ge": {"anions_around": 4.214, "median_bond_angstrom": 1.763}}, "largest_force_left_ev_angstrom": 0.024, "structure_from_learned_potential": {"lattice_angstrom": [[11.457, 0.0, 0.0], [0.0, 11.457, 0.0], [0.0, 0.0, 11.457]], "sites_fractional": [["O", 0.0665, 0.5403, 0.0024], ["O", 0.0252, 0.4791, 0.5292], ["O", 0.8605, 0.6617, 0.631], ["O", 0.404, 0.5619, 0.9814], ["Al", 0.6942, 0.295, 0.3776], ["O", 0.0313, 0.6994, 0.1877], ["Al", 0.2586, 0.0336, 0.8256], ["O", 0.6457, 0.2119, 0.5057], ["Al", 0.0897, 0.8211, 0.0929], ["O", 0.8224, 0.8652, 0.5109], ["O", 0.4204, 0.2421, 0.6259], ["O", 0.913, 0.0997, 0.0877], ["Al", 0.2826, 0.2751, 0.3503], ["O", 0.232, 0.6388, 0.3365], ["Al", 0.2122, 0.0912, 0.1504], ["O", 0.1247, 0.1748, 0.0281], ["Al", 0.6846, 0.9288, 0.8128], ["Al", 0.5235, 0.5861, 0.57], ["Al", 0.2965, 0.7406, 0.6999], ["Al", 0.659, 0.6838, 0.8749], ["Ge", 0.4395, 0.8694, 0.9086], ["O", 0.9027, 0.597, 0.3825], ["Ge", 0.2096, 0.0609, 0.5352], ["Al", 0.9227, 0.5211, 0.9296], ["O", 0.9396, 0.8788, 0.0705], ["Al", 0.0298, 0.212, 0.3039], ["Ge", 0.4505, 0.1087, 0.0159], ["O", 0.9605, 0.0805, 0.3169], ["Al", 0.4208, 0.5789, 0.8236], ["O", 0.8678, 0.5259, 0.088], ["O", 0.4111, 0.8067, 0.3193], ["Al", 0.2426, 0.2585, 0.9831], ["O", 0.6404, 0.6757, 0.5289], ["O", 0.1392, 0.8004, 0.6974], ["O", 0.555, 0.4324, 0.5957], ["O", 0.5455, 0.9653, 0.8633], ["Ge", 0.9008, 0.7014, 0.7762], ["Al", 0.5045, 0.2924, 0.5068], ["O", 0.562, 0.0132, 0.3491], ["O", 0.7097, 0.0382, 0.7087], ["O", 0.4527, 0.5735, 0.1856], ["O", 0.4241, 0.645, 0.6735], ["Ge", 0.3496, 0.8508, 0.1903], ["Al", 0.9695, 0.7301, 0.3252], ["O", 0.6961, 0.7894, 0.7351], ["O", 0.2632, 0.4012, 0.0108], ["O", 0.0629, 0.4754, 0.2693], ["O", 0.4115, 0.201, 0.3869], ["O", 0.7202, 0.8389, 0.9428], ["O", 0.6386, 0.6256, 0.029], ["O", 0.1093, 0.974, 0.1509], ["Al", 0.5306, 0.5125, 0.3096], ["Ge", 0.3861, 0.4469, 0.0935], ["O", 0.8064, 0.2671, 0.672], ["O", 0.3376, 0.0052, 0.219], ["O", 0.5578, 0.3712, 0.375], ["O", 0.8568, 0.0943, 0.5095], ["O", 0.0136, 0.6003, 0.8032], ["O", 0.2366, 0.7834, 0.1232], ["Ge", 0.3254, 0.3032, 0.7264], ["Ge", 0.6454, 0.0468, 0.2315], ["Al", 0.3468, 0.7006, 0.4087], ["Ge", 0.7399, 0.7685, 0.5857], ["O", 0.8097, 0.3841, 0.3991], ["Ge", 0.824, 0.2768, 0.8234], ["O", 0.195, 0.2033, 0.4925], ["Al", 0.2161, 0.4956, 0.315], ["O", 0.4198, 0.4126, 0.7916], ["O", 0.2386, 0.4015, 0.4337], ["O", 0.7839, 0.7345, 0.1804], ["O", 0.0237, 0.303, 0.4247], ["O", 0.3162, 0.9882, 0.4591], ["O", 0.8111, 0.6273, 0.8766], ["O", 0.5004, 0.7267, 0.8882], ["O", 0.043, 0.7334, 0.4712], ["O", 0.107, 0.0052, 0.8756], ["Al", 0.0073, 0.1026, 0.9581], ["Al", 0.4125, 0.046, 0.3589], ["Al", 0.1398, 0.8229, 0.5446], ["Al", 0.952, 0.9817, 0.1955], ["O", 0.3343, 0.1831, 0.0869], ["O", 0.6715, 0.3376, 0.8395], ["O", 0.4562, 0.5873, 0.4287], ["Al", 0.7899, 0.8492, 0.0793], ["Ge", 0.7385, 0.5968, 0.1446], ["O", 0.5199, 0.3726, 0.0813], ["Al", 0.9259, 0.9758, 0.4422], ["O", 0.9428, 0.8769, 0.3177], ["O", 0.3171, 0.4026, 0.237], ["Al", 0.1332, 0.3489, 0.5358], ["O", 0.349, 0.0013, 0.9609], ["O", 0.9254, 0.848, 0.7888], ["O", 0.7619, 0.9645, 0.184], ["Al", 0.0143, 0.5546, 0.1447], ["Ge", 0.9493, 0.4363, 0.3867], ["O", 0.2828, 0.2014, 0.8431], ["Al", 0.5745, 0.4167, 0.7475], ["O", 0.1941, 0.3595, 0.6773], ["O", 0.9405, 0.2989, 0.2088], ["Ge", 0.833, 0.22, 0.1414], ["O", 0.2821, 0.7613, 0.5399], ["O", 0.7203, 0.1889, 0.256], ["O", 0.1052, 0.7713, 0.941], ["O", 0.5598, 0.0598, 0.1072], ["Al", 0.074, 0.8654, 0.8222], ["O", 0.3264, 0.8676, 0.7998], ["O", 0.8981, 0.1497, 0.8627], ["O", 0.083, 0.9645, 0.5086], ["Al", 0.9646, 0.6169, 0.5267], ["O", 0.5894, 0.5583, 0.8015], ["O", 0.4561, 0.8192, 0.0743], ["Al", 0.4891, 0.663, 0.0572], ["Al", 0.6068, 0.3029, 0.9802], ["O", 0.6737, 0.5252, 0.2563], ["O", 0.2314, 0.0488, 0.6806], ["O", 0.2662, 0.6295, 0.8126], ["Ge", 0.7529, 0.1394, 0.6048], ["O", 0.7478, 0.2747, 0.0325], ["O", 0.9115, 0.3874, 0.8696], ["O", 0.1788, 0.1938, 0.2639], ["O", 0.5167, 0.198, 0.9186], ["Al", 0.1395, 0.6272, 0.8952]]}, "structure_after_r2scan": {"lattice_angstrom": [[11.378, 0.094, 0.009], [0.094, 11.675, 0.064], [0.009, 0.064, 11.298]], "sites_fractional": [["O", 0.0693, 0.5422, 0.0023], ["O", 0.0216, 0.4783, 0.5286], ["O", 0.8593, 0.6653, 0.6285], ["O", 0.403, 0.5626, 0.9815], ["Al", 0.6953, 0.2917, 0.3771], ["O", 0.0318, 0.6996, 0.1876], ["Al", 0.256, 0.0367, 0.8279], ["O", 0.6471, 0.2116, 0.5073], ["Al", 0.0907, 0.8212, 0.0946], ["O", 0.8139, 0.8675, 0.5051], ["O", 0.4206, 0.2474, 0.6264], ["O", 0.9116, 0.0968, 0.0852], ["Al", 0.2821, 0.2725, 0.3493], ["O", 0.2326, 0.6305, 0.3355], ["Al", 0.2137, 0.0893, 0.1509], ["O", 0.1273, 0.1731, 0.0276], ["Al", 0.6855, 0.9274, 0.8153], ["Al", 0.526, 0.5868, 0.5693], ["Al", 0.2955, 0.7423, 0.6973], ["Al", 0.6584, 0.685, 0.8763], ["Ge", 0.4377, 0.8673, 0.909], ["O", 0.8968, 0.5953, 0.3786], ["Ge", 0.2061, 0.0577, 0.5352], ["Al", 0.9247, 0.5252, 0.9281], ["O", 0.9411, 0.8793, 0.0719], ["Al", 0.0297, 0.2107, 0.3068], ["Ge", 0.4525, 0.1055, 0.0125], ["O", 0.9609, 0.0814, 0.3165], ["Al", 0.4209, 0.5811, 0.8226], ["O", 0.8691, 0.5309, 0.09], ["O", 0.4132, 0.7991, 0.3202], ["Al", 0.2445, 0.2575, 0.985], ["O", 0.6386, 0.6785, 0.5261], ["O", 0.137, 0.8014, 0.695], ["O", 0.5588, 0.4355, 0.5946], ["O", 0.5432, 0.962, 0.8625], ["Ge", 0.9004, 0.7058, 0.7744], ["Al", 0.5059, 0.2936, 0.5067], ["O", 0.5632, 0.0122, 0.3532], ["O", 0.7131, 0.0413, 0.7171], ["O", 0.4517, 0.5686, 0.1861], ["O", 0.4259, 0.6478, 0.6718], ["Ge", 0.3505, 0.8521, 0.1933], ["Al", 0.9449, 0.7327, 0.314], ["O", 0.6945, 0.7913, 0.7352], ["O", 0.2666, 0.3979, 0.0057], ["O", 0.062, 0.4731, 0.2692], ["O", 0.4131, 0.2005, 0.3864], ["O", 0.7211, 0.8393, 0.9472], ["O", 0.6406, 0.6353, 0.0365], ["O", 0.1116, 0.9746, 0.1494], ["Al", 0.5311, 0.5102, 0.3109], ["Ge", 0.3864, 0.4457, 0.0918], ["O", 0.8087, 0.2674, 0.6693], ["O", 0.3388, 0.0033, 0.2221], ["O", 0.5581, 0.3688, 0.3722], ["O", 0.8595, 0.091, 0.514], ["O", 0.0142, 0.605, 0.8017], ["O", 0.2381, 0.7849, 0.127], ["Ge", 0.3264, 0.3073, 0.7291], ["Ge", 0.6461, 0.0461, 0.2333], ["Al", 0.345, 0.6943, 0.4066], ["Ge", 0.7364, 0.7702, 0.5829], ["O", 0.8078, 0.3826, 0.3924], ["Ge", 0.8273, 0.2834, 0.8221], ["O", 0.1917, 0.1994, 0.4942], ["Al", 0.216, 0.4909, 0.3162], ["O", 0.4202, 0.4161, 0.7913], ["O", 0.2377, 0.3951, 0.4348], ["O", 0.7962, 0.7344, 0.1925], ["O", 0.021, 0.3029, 0.4261], ["O", 0.3198, 0.9895, 0.4633], ["O", 0.8117, 0.6323, 0.8773], ["O", 0.5, 0.7261, 0.8896], ["O", 0.0341, 0.7335, 0.4659], ["O", 0.1055, 0.0033, 0.8778], ["Al", 0.0102, 0.1035, 0.958], ["Al", 0.4138, 0.0489, 0.3618], ["Al", 0.1333, 0.8184, 0.5387], ["Al", 0.9547, 0.9832, 0.1948], ["O", 0.3376, 0.1798, 0.0879], ["O", 0.6712, 0.3376, 0.8375], ["O", 0.4559, 0.5835, 0.4292], ["Al", 0.7921, 0.8496, 0.0842], ["Ge", 0.7417, 0.6017, 0.1516], ["O", 0.5211, 0.3714, 0.0794], ["Al", 0.9255, 0.9756, 0.4411], ["O", 0.943, 0.8801, 0.3161], ["O", 0.3154, 0.399, 0.2349], ["Al", 0.131, 0.3445, 0.5377], ["O", 0.3483, 0.0018, 0.9607], ["O", 0.9241, 0.8494, 0.788], ["O", 0.7626, 0.9627, 0.187], ["Al", 0.0167, 0.5581, 0.1461], ["Ge", 0.947, 0.4359, 0.3863], ["O", 0.2847, 0.2015, 0.8429], ["Al", 0.5759, 0.4212, 0.748], ["O", 0.1917, 0.3593, 0.68], ["O", 0.9429, 0.2943, 0.205], ["Ge", 0.8346, 0.2169, 0.1408], ["O", 0.2777, 0.7585, 0.5352], ["O", 0.7199, 0.1858, 0.256], ["O", 0.1059, 0.7718, 0.941], ["O", 0.5604, 0.0537, 0.1068], ["Al", 0.0739, 0.8671, 0.8215], ["O", 0.3246, 0.8651, 0.7997], ["O", 0.9079, 0.1614, 0.8606], ["O", 0.0827, 0.9612, 0.5048], ["Al", 0.9629, 0.6159, 0.5217], ["O", 0.5911, 0.5591, 0.8041], ["O", 0.4555, 0.818, 0.0749], ["Al", 0.4861, 0.6621, 0.0592], ["Al", 0.6073, 0.2996, 0.9788], ["O", 0.6743, 0.5334, 0.2639], ["O", 0.2249, 0.0461, 0.6827], ["O", 0.266, 0.6316, 0.8102], ["Ge", 0.7556, 0.1394, 0.6095], ["O", 0.75, 0.274, 0.0305], ["O", 0.9087, 0.3971, 0.8634], ["O", 0.1793, 0.1917, 0.2641], ["O", 0.5207, 0.1953, 0.9168], ["Al", 0.1397, 0.6305, 0.8945]]}, "run_times": ["r²SCAN and HSE06 on the channel's crystal in our DFT code (8 atoms): 8 s on 16 vCPUs (Intel Xeon).", "melt and quench of the insulator on the channel with PET-MAD, 10 runs (294 atoms): 776 to 1,284 s each on 16 vCPUs (AMD EPYC, Intel Xeon).", "r²SCAN relaxation of the stack in our DFT code, 10 runs (390 atoms): 145 to 446 s each on 16 vCPUs (AMD EPYC, Intel Xeon).", "melt, quench and vibrations of the glass with PET-MAD, on its energy's gradient, 6 runs (122 atoms): 2,805 to 4,140 s each on 4 vCPUs (AMD EPYC, Intel Xeon).", "r²SCAN relaxation of the glass in our DFT code, 6 runs (122 atoms): 153 to 290 s each on 16 vCPUs (AMD EPYC, Intel Xeon).", "levels of the glass in our DFT code, once with HSE06 and twice with dielectric-dependent PBE0, 6 runs (122 atoms): 245 to 768 s each on 16 vCPUs (AMD EPYC, Intel Xeon)."]}